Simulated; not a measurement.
{"formula": "LaTaGe3", "space_group": "P6_3/mmc", "property": "orbital make-up of the electronic states", "method": {"name": "r²SCAN, with Löwdin's projections of the states", "program": "our DFT code", "known_error": "In our tests on 61 crystals, our DFT code and VASP agreed within 0.05 eV on a centre and 1 point on a share nine times in ten, but another choice of orbitals often changes a share by 10 to 60% of itself, and typically moves a centre by 0.1 eV, or by 0.3 for an early metal's d and 0.7 for a metal's p."}, "notes": ["Our DFT code projects the states on free atoms' orbitals, made orthogonal by Löwdin's method, and our own script averages over energy, so counts and shares are approximate.", "A shell's centre is the mean energy of the middle 80% of its filled states, over all its element's atoms, and its marks are the means around their 10% and 90% points. Its count includes its share of the bonds, so a formally empty shell has one too.", "Energies are from the Fermi level, and states are counted down to −12 eV, or −17 for La 5d, Ta 5d, Ge 4s and Ge 4p. A shell may have gaps between its marks, so its centre is a mean and needn't be a level. Weight in a distant band can pull a mark far out, and the centre too.", "Densities of states are of both spins, and are converged to about 5%, except beside narrow peaks and in dips. Those at the Fermi level are averaged over about 0.1 eV, so beside a steep edge they take in its tail.", "The rest of the states lies in shells that aren't named, such as most elements' outer s, or in no orbital, as between the atoms. Most metals' empty p shells aren't projected on, so their neighbours' counts and shares take in part of that weight.", "The d shell of La is wide enough to take in part of the neighbours' states, so its weight in the filled states and at the Fermi level can be too high.", "The f shell of La is empty in the free atom, so its count is mixed in from other states, and its weight in the filled states and at the Fermi level depends much on the projection.", "These states are calculated without spin–orbit coupling, which would split Ta 5d."], "values": {"filled_shells": {"La 5d": {"electrons_per_atom": 2.1, "centre_eV": -3.51, "lower_mark_eV": -9.1, "upper_mark_eV": -1.1}, "La 4f": {"electrons_per_atom": 0.2, "centre_eV": -1.6, "lower_mark_eV": -5.3, "upper_mark_eV": -0.2}, "Ta 5d": {"electrons_per_atom": 4.2, "centre_eV": -2.66, "lower_mark_eV": -6.5, "upper_mark_eV": -0.7}, "Ge 4s": {"electrons_per_atom": 1.3, "centre_eV": -9.11, "lower_mark_eV": -11.4, "upper_mark_eV": -5.7}, "Ge 4p": {"electrons_per_atom": 2.7, "centre_eV": -3.33, "lower_mark_eV": -7.3, "upper_mark_eV": -1.3}}, "states_at_the_fermi_level_per_eV_per_atom": 0.47, "mean_states_per_eV_per_atom_in_ranges_from_the_fermi_level": {"−1.5 to 0 eV": 0.29, "−0.3 to 0 eV": 0.41, "0 to 0.3 eV": 0.39, "0 to 1.5 eV": 0.5}, "shares_at_the_fermi_level_percent": {"Ta 5d": 42, "Ge 4p": 30, "La 5d": 13, "La 4f": 7, "Ge 4s": 3, "the rest": 5}, "states_at_the_fermi_level_per_eV_per_atom_of_its_element": {"La 5d": 0.3, "La 4f": 0.17, "Ta 5d": 0.98, "Ge 4s": 0.023, "Ge 4p": 0.24}}, "structure": {"cell": {"a": 6.38, "c": 5.864}, "sites": [["La", "2c", "1/3", "2/3", 0.25], ["Ta", "2a", 0, 0, 0], ["Ge", "6h", 0.8001, 0.6002, 0.25]], "relaxed_in": "r²SCAN", "starting_structure": "a calculated one from the Alexandria database"}, "ground_state": {"method": "r²SCAN", "program": "our DFT code", "energy_above_hull_meV_per_atom": 0, "magnetic_order": "none"}, "notes_on_the_results": {"notes": ["Within 1.5 eV of the Fermi level the density of states, per eV and atom and averaged over about 0.1 eV, is highest (0.75) at +1.15 eV. Within 1.5 eV of the Fermi level it is lowest (0.16) at −0.95 eV."]}, "run_times": {"this_property": ["Our DFT code, r²SCAN single point with density of states (10 atoms, 294 k-points, 1,584-point k-mesh for the density of states): 14 s on 16 vCPUs (AMD EPYC)."]}}